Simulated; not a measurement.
{"formula": "C13H17NO4S", "space_group": "P2_1", "property": "spin–orbit splittings at the band edges", "method": {"name": "r²SCAN with spin–orbit coupling", "program": "dft", "known_error": "In our tests on 11 semiconductors with no atom heavier than tellurium, r²SCAN's split-off energies were typically 5% under the measured ones (in Carrier and Wei, arXiv:cond-mat/0403409), while its gaps are usually too narrow, and its spin splittings have had only one test against measurement (Sakano et al., arXiv:1205.3005)."}, "notes": ["The bands, and so the gap, were made self-consistent with spin–orbit coupling, with no atom moved.", "Coordinates of k are in the reciprocal axes of the conventional cell.", "The remaining notes are on the crystal's structure and ground state.", "In a crystal of molecules, the gap in r²SCAN+rVV10 was typically 35 to 45% narrower than by G₀W₀ in our tests."], "structure": {"cell": {"a": 8.61, "b": 8.773, "c": 9.468, "beta": 115.36}, "sites": [["C", "2a", 0.0218, 0.0038, 0.1223], ["C", "2a", 0.0962, 0.9606, 0.0235], ["C", "2a", 0.1249, 0.057, 0.2726], ["C", "2a", 0.1324, 0.6403, 0.3889], ["C", "2a", 0.1498, 0.4766, 0.4435], ["C", "2a", 0.2551, 0.4135, 0.0578], ["C", "2a", 0.2739, 0.9669, 0.0783], ["C", "2a", 0.3021, 0.0591, 0.326], ["C", "2a", 0.3281, 0.4251, 0.5544], ["C", "2a", 0.3528, 0.3432, 0.7024], ["C", "2a", 0.3794, 0.0123, 0.2303], ["C", "2a", 0.4296, 0.5, 0.7112], ["C", "2a", 0.4623, 0.2032, 0.7585], ["H", "2a", 0.0194, 0.9186, 0.9067], ["H", "2a", 0.0105, 0.6588, 0.2872], ["H", "2a", 0.0657, 0.0919, 0.3482], ["H", "2a", 0.0592, 0.4592, 0.4946], ["H", "2a", 0.1039, 0.4021, 0.3411], ["H", "2a", 0.2056, 0.2983, 0.0548], ["H", "2a", 0.2386, 0.3435, 0.7243], ["H", "2a", 0.2376, 0.6795, 0.3625], ["H", "2a", 0.2632, 0.4732, 0.1619], ["H", "2a", 0.2688, 0.5886, 0.8108], ["H", "2a", 0.33, 0.9314, 0.0008], ["H", "2a", 0.3818, 0.0949, 0.4448], ["H", "2a", 0.3828, 0.4082, 0.0608], ["H", "2a", 0.388, 0.1016, 0.7037], ["H", "2a", 0.4078, 0.3853, 0.4989], ["H", "2a", 0.4272, 0.7089, 0.2691], ["H", "2a", 0.5108, 0.1893, 0.8851], ["O", "2a", 0.121, 0.7425, 0.5061], ["O", "2a", 0.1507, 0.4954, 0.9186], ["O", "2a", 0.2334, 0.8808, 0.7438], ["O", "2a", 0.4248, 0.8163, 0.6159], ["N", "2a", 0.3488, 0.6208, 0.7618], ["S", "2a", 0.2911, 0.776, 0.6607]], "relaxed_in": "r²SCAN+rVV10", "starting_structure": "a measured one from the Crystallography Open Database"}, "values": {"r²SCAN_gap_without_the_coupling_eV": 4.44, "r²SCAN_gap_with_the_coupling_eV": 4.44, "valence_top_at": "zone-boundary point k = (0, 0, 0.5)", "conduction_bottom_at": "near k = (0.49, 0, 0.01)", "valence_spin_splitting_meV": 0, "valence_spin_splitting_coefficient_α_eV_Å": "under 0.05", "conduction_spin_splitting_meV": 0, "conduction_spin_splitting_coefficient_α_eV_Å": "under 0.05"}, "ground_state": {"method": "r²SCAN+rVV10", "program": "dft", "energy_above_hull_meV_per_atom": 227, "magnetic_order": "none"}, "notes_on_the_results": {"notes": ["Without the coupling, neither edge is a threefold level that lies clear of the other bands, so no split-off energy is given.", "Spins at the valence edge: the band's two branches lie within 1 meV of each other. Near the zone-boundary point k = (0, 0, 0.5) they have no splitting that is linear in k, or one with a coefficient under 0.05 eV Å.", "Spins at the conduction edge: the band's two branches lie within 1 meV of each other. Near the zone-boundary point k = (0.5, 0, 0) they have no splitting that is linear in k, or one with a coefficient under 0.05 eV Å.", "The remaining notes are on the crystal's structure and ground state.", "Its volume ends 5% smaller than in the measured structure from which it began. The calculation leaves out thermal and zero-point expansion."]}, "run_times": {"this_property": ["r²SCAN single point, 2 runs (72 atoms): 8 s (16 k-points) and 20 s (72 k-points) on 16 vCPUs (AMD EPYC).", "r²SCAN single point with band energies, 3 runs (72 atoms, 16 k-points): from 20 s (bands at 10 k-points) to 42 s (bands at 31 k-points) on 16 vCPUs, summing to 90 s.", "r²SCAN+SOC single point with band energies (72 atoms, 16 k-points, with a search for the band edges over many further k-points): 5.4 min on 16 vCPUs (Intel Xeon).", "Together these used 2.0 vCPU-hours."]}}